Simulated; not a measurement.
{"formula": "CrTiVTe4", "space_group": "Cm", "property": "band gap", "method": {"name": "HSE06, without phonons or spin–orbit coupling", "program": "dft", "known_error": "In our tests on 44 magnetic insulators of 3d metals, HSE06 missed the measured gap, mostly an edge of absorption, by 0.7 eV on average, and was usually too wide."}, "notes": ["The least direct gap is taken within one spin.", "Spin–orbit coupling, which is left out, may narrow or close this gap.", "In our tests on 257 tellurides, it took 0.2 eV off the gap in the median, and up to 0.6.", "HSE06's band edges were sought on its k-mesh, at points where the ground state's bands lie at or near their edges, and where its own levels pointed to a narrower gap. So a place that symmetry doesn't fix is usually taken from those bands, and is only rough.", "HSE06 can open a false gap in a magnetic chalcogenide, pnictide or intermetallic compound of V, Cr, Fe, Co or Ni that is really a metal, or make a real gap far too wide: in one of our tests three times the measured one.", "HSE06 with spin–orbit coupling isn't set up here for magnets.", "Coordinates of k are in the reciprocal axes of the conventional cell.", "The remaining notes are on the crystal's structure and ground state.", "r²SCAN can give a metal moments that are too large, or that the real one lacks, and can choose the wrong order."], "values": {"band_gap_eV": 0.13, "gap_type": "indirect", "valence_top_at": "Γ", "conduction_bottom_at": "near k = (0.52, 0.28, 0.26)", "least_direct_gap_eV": 0.38, "least_direct_gap_at": "Γ", "band_gap_with_spin_orbit_eV": null}, "structure": {"cell": {"a": 14.322, "b": 4.009, "c": 7.003, "beta": 118.08}, "sites": [["Cr", "2a", 0, 0, 0], ["Ti", "2a", 0.4854, 0, 0.4496], ["V", "2a", 0.7372, 0, 0.7216], ["Te", "2a", 0.1091, 0, 0.7552], ["Te", "2a", 0.3698, 0, 0.6913], ["Te", "2a", 0.6218, 0, 0.268], ["Te", "2a", 0.8608, 0, 0.1694]], "relaxed_in": "r²SCAN", "starting_structure": "a calculated one, made by putting other elements into a structure from the Materials Project or the Crystallography Open Database and relaxing it with the learned potential PET-OMat"}, "ground_state": {"method": "r²SCAN", "program": "dft", "energy_above_hull_meV_per_atom": 22, "band_gap_eV": 0.0, "band_gap_with_spin_orbit_eV": 0.0, "magnetic_order": "ferromagnetic"}, "notes_on_the_results": {"notes": ["Both edges belong to the majority spin."]}, "run_times": {"this_property": ["HSE06 single point with band energies, 5 runs (7 atoms, 108 k-points, spin-polarised): from 74 s (bands at 11 k-points) to 85 s (bands at 5 k-points) on 16 vCPUs (AMD EPYC), summing to 6.6 min.", "PBEsol+U single point, 6 runs (7 atoms, 16 k-points, spin-polarised): 9 to 18 s each on 4 vCPUs (AMD EPYC), summing to 76 s.", "PBEsol+U search for the lowest filling of the orbitals (7 atoms, 16 k-points, spin-polarised, light settings): 4.8 min on 4 vCPUs (AMD EPYC).", "Together these used 2.2 vCPU-hours."]}}